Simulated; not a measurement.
{"formula": "Sc4Mg5Ni2", "space_group": "P2/m", "property": "Bader charges", "method": {"name": "r²SCAN, with Bader's analysis of the density", "program": "our DFT code", "known_error": "In our tests on over 100 crystals, our DFT code's and VASP's mean charges of an element differed by 0.01 e in the median, and by about 0.3 e at most, in perchlorates, where our DFT code's match a calculation with all the electrons."}, "notes": ["Sites are numbered by element in the order of the structure's list, and are given only where an element's atoms differ by 0.05 e or more.", "A Bader charge is not an oxidation state: in a salt it's usually smaller, and in an alloy it also counts how the atoms share the space.", "Our own script averages the atoms' charges, and gives any maximum of the density on a bond between two like atoms of a non-metal or metalloid to those atoms.", "Electrons between the atoms, as in an electride, count as an atom's unless the density has a maximum there."], "structure": {"cell": {"a": 7.7, "b": 3.265, "c": 9.303, "beta": 94.25}, "sites": [["Sc", "2m", 0.3073, 0, 0.5547], ["Sc", "2m", 0.3293, 0, 0.1684], ["Mg", "1b", 0, 0.5, 0], ["Mg", "2n", 0.0427, 0.5, 0.3349], ["Mg", "2n", 0.329, 0.5, 0.8573], ["Ni", "2n", 0.4318, 0.5, 0.3653]], "relaxed_in": "r²SCAN", "starting_structure": "a calculated one from the Alexandria database"}, "values": {"mean_charges_e": {"Sc": 1.26, "Mg": 0.11, "Ni": -2.79}, "charges_of_unlike_sites_e": {"Sc1": 1.32, "Sc2": 1.2, "Mg1": -1.05, "Mg2": 0.26, "Mg3": 0.53}, "mean_basin_volumes_Å3": {"Sc": 14.5, "Mg": 22.3, "Ni": 31.7}}, "ground_state": {"method": "r²SCAN", "program": "our DFT code", "energy_above_hull_meV_per_atom": 17, "magnetic_order": "none"}, "run_times": {"this_property": ["Our DFT code, r²SCAN single point with Bader charges (11 atoms, 400 k-points): 20 s on 16 vCPUs (AMD EPYC)."]}}